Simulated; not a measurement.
{"formula": "Na3Sr2UTe6", "space_group": "C2/m", "property": "refractive index and optical absorption", "method": {"name": "r²SCAN+rVV10 by independent particles, moved to HSE06's gap, without excitons, local fields, phonons or spin–orbit coupling", "program": "dft", "known_error": "We have no test on magnets, and in our tests on 54 other crystals with direct gaps over 1.2 eV, it missed the refractive index measured below the gap by 3% on average."}, "notes": ["Spin–orbit coupling, which is left out, splits a partly filled f shell, and may change the gap and this spectrum markedly.", "The onsets share the error of HSE06's gap. We have no test on such magnets, and in our tests on four magnetic dioxides of actinides HSE06 missed the measured gap by 0.3 eV on average.", "The remaining notes are on the crystal's structure and ground state.", "A partly filled 5f shell has several states in r²SCAN, and a calculation can end in one that is up to 0.1 eV per atom above the lowest, with another gap and another ranking of the magnetic orders.", "The ground state's moments on uranium are the spins alone, without the orbital moments that spin–orbit coupling brings. The real moments on uranium, and their order, may be quite different, or they may vanish.", "With moments on an open 5f shell, the gap in r²SCAN+rVV10 was typically one to two thirds of HSE06's in our tests, both without spin–orbit coupling, which may narrow them.", "r²SCAN+rVV10 can choose the wrong magnetic order, or give one to a crystal that really has none."], "structure": {"cell": {"a": 7.961, "b": 13.781, "c": 7.81, "beta": 110.04}, "sites": [["Na", "2a", 0, 0, 0], ["Na", "4g", 0, 0.3285, 0], ["Sr", "4h", 0, 0.1665, 0.5], ["U", "2d", 0, 0.5, 0.5], ["Te", "4i", 0.2754, 0, 0.7402], ["Te", "8j", 0.2351, 0.3461, 0.7441]], "relaxed_in": "r²SCAN+rVV10", "starting_structure": "a calculated one from the Alexandria database"}, "values": {"refractive_index_at_long_wavelengths": 2.64, "electronic_permittivity": 6.99, "refractive_index_at_589_nm": 2.68, "refractive_index_at_589_nm_by_polarisation": {"at 38° from a": 2.59, "along b": 2.65, "at 17° from c": 2.81}, "birefringence_at_long_wavelengths": 0.06, "birefringence_at_589_nm": 0.223, "abbe_number": null, "onset_of_direct_absorption_at_1_per_μm_eV": 1.46, "onset_above_band_gap_eV": 0.09, "onset_of_direct_absorption_at_10_per_μm_eV": 1.62, "direct_absorption_at_589_nm_per_μm": 14, "efficiency_of_an_ideal_solar_cell_0.5_μm_thick_by_direct_absorption_percent": 29.9}, "ground_state": {"method": "r²SCAN+rVV10", "program": "dft", "energy_above_hull_meV_per_atom": 16, "magnetic_order": "antiferromagnetic"}, "notes_on_the_results": {"notes": ["Every transition is moved up by 0.44 eV, which makes the least direct gap 1.44 eV, as in HSE06. The band gap in HSE06 is 1.37 eV, and without phonons nothing is absorbed between the two.", "The transition across r²SCAN+rVV10's least direct gap is weak: its Kane energy 2|p|²/m is 0.03 eV, as a mean over polarisations. The first transition at that point whose mean Kane energy is 1 eV or more lies 2.51 eV higher.", "Some polarisation reaches 1 per μm at 1.44 eV, and at 1.52 eV all of them do, a spread of 0.08 eV. The first polarisation lies at 47° from a and the last along b, 90° apart.", "Up to 8 eV, the mean ε₂, smoothed by 0.1 eV, has peaks of 4.4 at 1.8 eV, 4.9 at 2.9 eV, 7.2 at 4.1 eV and 8.4 at 6.7 eV.", "Light of 589 nm lies above the direct gap, so the index there is the real part of a complex one, which we haven't tested and which can change fast with the wavelength. The mean index doesn't rise from 656 nm to 486, where it is 2.77 and 2.71, so it has no Abbe number.", "Sunlight (AM1.5G) offers 34.0 mA/cm² above the band gap of 1.37 eV, of which a film 500 nm thick on a mirror, with no reflection at its front, absorbs 30.3 by direct transitions. With only the radiative loss of a perfect absorber with that gap, a film's efficiency would be 29.9%.", "In a magnet one shift for all transitions is crude, and those within an ion's own shell, which colour many such crystals, are missing. With uranium, spin–orbit coupling could lower the edge by anything from almost nothing to about 1.2 eV, and no value from this spectrum is corrected for that. If p, d or f levels of uranium and Te form a band edge, spin–orbit coupling mixes them, which can brighten a weak or forbidden transition, though not one that parity forbids, and can shrink the spread between polarisations. r²SCAN+rVV10 misplaces the f levels of uranium, so the transitions from or to them are unreliable."]}, "run_times": {"this_property": ["HSE06 single point with band energies, 2 runs (24 atoms, 12 k-points, bands at 5 k-points, spin-polarised): 14 to 16 min each on 32 vCPUs (Intel Xeon).", "PBEsol+U single point, 2 runs (24 atoms, 4 k-points, spin-polarised): 1.7 to 2.7 min each on 4 vCPUs (Intel Xeon).", "PBEsol+U search for the lowest filling of the orbitals (24 atoms, 4 k-points, spin-polarised, light settings): 12 min on 4 vCPUs (Intel Xeon).", "r²SCAN+rVV10 single point with independent-particle optics, 2 runs (24 atoms, 48 k-points, spin-polarised): 2.1 min (1 k-point for the optics, 84 empty bands) and 52 min (182 empty bands, k·p interpolation between the k-points) on 16 vCPUs (Intel Xeon).", "Together these used 31 vCPU-hours."]}}